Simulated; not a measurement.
{"formula": "CaY2Ag3", "space_group": "P4/mmm", "property": "Bader charges", "method": {"name": "r²SCAN, with Bader's analysis of the density", "program": "our DFT code", "known_error": "In our tests on over 100 crystals, our DFT code's and VASP's mean charges of an element differed by 0.01 e in the median, and by about 0.3 e at most, in perchlorates, where our DFT code's match a calculation with all the electrons."}, "notes": ["A Bader charge is not an oxidation state: in a salt it's usually smaller, and in an alloy it also counts how the atoms share the space.", "Our own script averages the atoms' charges, and gives any maximum of the density on a bond between two like atoms of a non-metal or metalloid to those atoms.", "Electrons between the atoms, as in an electride, count as an atom's unless the density has a maximum there."], "structure": {"cell": {"a": 3.631, "c": 11.033}, "sites": [["Ca", "1a", 0, 0, 0], ["Y", "2g", 0, 0, 0.3342], ["Ag", "1d", 0.5, 0.5, 0.5], ["Ag", "2h", 0.5, 0.5, 0.18]], "relaxed_in": "r²SCAN", "starting_structure": "a calculated one from the Alexandria database"}, "values": {"mean_charges_e": {"Ca": 1.33, "Y": 1.6, "Ag": -1.51}, "mean_basin_volumes_Å3": {"Ca": 15.3, "Y": 17.1, "Ag": 32.0}}, "ground_state": {"method": "r²SCAN", "program": "our DFT code", "energy_above_hull_meV_per_atom": 11, "magnetic_order": "none"}, "run_times": {"this_property": ["Our DFT code, r²SCAN single point with Bader charges (6 atoms, 588 k-points): 15 s on 4 vCPUs (AMD EPYC)."]}}